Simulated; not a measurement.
{"formula": "KSnP", "space_group": "P6_3mc", "property": "relaxed structure and formation energy", "method": {"name": "r²SCAN+rVV10", "program": "dft"}, "notes": ["A learned potential took the relaxation's first steps, and DFT finished it. No distortion of lower symmetry was looked for, except any that an order of spins or orbitals brings, so the crystal may be unstable against one.", "The values with spin–orbit coupling rest on a further run, with no atom moved. All the others leave it out.", "The hull is built from a list of measured and predicted phases of these elements, in the same method. Most of those were relaxed by a learned potential and then loosely by DFT, which in a few left the potential's cell as it was.", "The formation energy is relative to bcc K, grey Sn and black P (measured enthalpies usually start from red P or else from white P, which lies higher).", "Our list of phases has no other structure of this formula, so none was compared.", "The gap in r²SCAN+rVV10 is typically 20 to 30% too narrow, by our tests."], "structure": {"cell": {"a": 3.99, "c": 12.649}, "sites": [["K", "2b", "1/3", "2/3", 0], ["Sn", "2a", 0, 0, 0.2247], ["P", "2b", "1/3", "2/3", 0.3246]], "relaxed_in": "r²SCAN+rVV10", "before_relaxation": {"source": "a calculated one, made by putting other elements into a structure from the Materials Project or the Crystallography Open Database and relaxing it with the learned potential PET-OMat", "space_group": "P6_3mc", "cell": {"a": 4.046, "c": 12.847}, "sites": [["K", "2b", "1/3", "2/3", 0], ["Sn", "2a", 0, 0, 0.2265], ["P", "2b", "1/3", "2/3", 0.3259]]}}, "values": {"formation_energy_eV_per_atom": -0.466, "energy_above_hull_meV_per_atom": 0, "cohesive_energy_eV_per_atom": 3.11, "band_gap_eV": 1.16, "gap_is_direct": false, "least_direct_gap_eV": 1.27, "density_g_per_cm3": 3.6, "volume_Å3_per_atom": 29.06, "magnetic_order": "none", "formation_energy_with_spin_orbit_eV_per_atom": -0.464, "band_gap_with_spin_orbit_eV": 1.13, "least_direct_gap_with_spin_orbit_eV": 1.26, "dimensions_of_bonding": 3, "is_polar": true, "nearest_neighbours_Å": {"Sn–P": 2.63, "K–P": 3.2}, "neighbours": {"K": "3 P at 3.20 Å [KP₃, with angles of 77°]", "Sn": "3 P at 2.63 Å [SnP₃ trigonal pyramid]", "P": "3 Sn at 2.63 Å and 3 K at 3.20 Å [PSn₃K₃ octahedron, angles 77 to 99°]"}, "shortest_distances_of_other_pairs_Å": {"K–Sn": 3.66, "K–K": 3.99, "Sn–Sn": 3.99}, "lowest_mixture_of_other_formulas": [{"formula": "K6Sn3P5", "space_group": "Pmmn", "share_of_atoms": 0.586, "formation_energy_eV_per_atom": -0.514, "structure_is_by_analogy": true}, {"formula": "KSn2P2", "space_group": "R-3m", "share_of_atoms": 0.31, "formation_energy_eV_per_atom": -0.333, "structure_is_from": "Alexandria"}, {"formula": "K6Sn25", "space_group": "P4_332", "share_of_atoms": 0.104, "formation_energy_eV_per_atom": -0.175, "structure_is_from": "the Materials Project"}], "energy_above_that_mixture_meV_per_atom": -43}, "notes_on_the_results": {"notes": ["Through its 3 P, Sn shares corners with 6 Sn (Sn–P–Sn 99°). That count leaves out K.", "The strongest bonds, judged by their lengths, form a three-dimensional network only if contacts that aren't among the listed neighbours are counted too, of which the shortest is K–Sn at 3.66 Å.", "The relaxed crystal is itself among the listed phases, one built by analogy with a form of KSnAs.", "No moments survive from a start with parallel spins.", "The band gap is indirect, from Γ to a point near k = (0.36, 0, 0). The least direct gap lies at Γ. Here k is in the reciprocal axes of the conventional cell."], "on_the_method": {"known_error": "On compounds with a large volume per atom in our tests, it missed measured formation enthalpies by 0.06 eV per atom and volumes by 1.7% on average. Its competing phases and elements may have used any of our builds. Put on one zero, their energies agreed within 0.13 meV per atom in nine of ten, but about one magnetic run in fifty ended in another state."}}, "run_times": {"relaxation_and_ground_state": ["The learned potential PET-MAD, first guess at the structure, which DFT may not use (6 atoms): 14 s on 4 vCPUs (Intel Xeon).", "r²SCAN+rVV10 single point, 3 runs (6 atoms): from 4 s (50 k-points) to 6 s (72 k-points, spin-polarised) on 4 vCPUs (AMD EPYC), summing to 15 s.", "r²SCAN+rVV10 relaxation (6 atoms, 72 k-points, 6 steps): 8 s on 4 vCPUs (AMD EPYC).", "r²SCAN+rVV10 single point with band energies, 2 runs (6 atoms, 72 k-points): 6 s (bands at 13 k-points) and 8 s (bands at 64 k-points) on 4 vCPUs (AMD EPYC).", "r²SCAN+rVV10+SOC single point with band energies (6 atoms, 50 k-points, bands at 10 k-points): 7 s on 4 vCPUs (AMD EPYC).", "Together these used 3.9 vCPU-minutes."]}}